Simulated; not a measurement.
{"guest": "C", "face": "Al₃Ta(110)", "about": "C in place of Al, from the face inwards. That bears on whether it gathers at the face of a growing film of Al3Ta, or is buried in it. The face was cut from the crystal with a = 3.85, c = 8.55 Å, with Al outermost.", "method": "Plane-wave PAW DFT in VASP 6.6.1, with its usual datasets at 450 eV. rev-vdW-DF2 made the structures, from the proposals of the learned potential PET-MAD. RPBE, BEEF-vdW and r²SCAN+rVV10 are single points on those, with all lengths scaled to each one's own lattice. The face is an ideal one, in a small cell with no other defect, and energies are electronic unless they say otherwise. The slab is Al42Ta12, 10.8 Å thick with its lowest 18 atoms held, in a cell of 0.70 nm² by 24.4 Å. Its k-mesh is 3×3 for structures and 4×4 shifted for energies, which are extrapolated from a Gaussian smearing of 0.2 eV, and have a dipole correction. The slab's runs have no spin, and each state was tested for a magnet from one start in rev-vdW-DF2. Against rev-vdW-DF2's, lengths are +0.9% in RPBE, +0.2% in BEEF-vdW, -0.5% in r²SCAN+rVV10. The guest is counted from CH4 less 2 H2, in the gas, and the atom that it replaces from solid Al, which needn't be in equilibrium with this compound.", "search": "One Al atom was replaced in each of 4 of its planes, which belong to 2 unlike sublattices. Energies are compared within each. At each site, PET-MAD relaxed 32 starts up to 1.5 Å off the site, and DFT the lowest one or two that stayed within 2.4 Å of it and left the other atoms on theirs. Any structure in which whole planes of the film had slid was set aside, even if lower, since these values are for the unfaulted film. The guest may be lower between the atoms, on top of the face, or where a neighbour has filled the site, none of which is sought here, and nor is any barrier.", "known_errors": ["Our check against measurements, mostly quoted ones, had only lone atoms in pure metals, with no halogen and only two on a lattice site. It added the interstitials' zero-point energies. For the deepest H's energy against the enthalpy of solution in the bulk, in 14 cases (H), rev-vdW-DF2 was off by a mean 0.11 eV (24% of their mean size), and by 21% in the changes between them, which met our mark. The first figure is 42% in RPBE, 52% in BEEF-vdW and 23% in r²SCAN+rVV10. For the face's state against the deepest, beside the enthalpy of segregation, in 15 cases (C, S, Si and H), rev-vdW-DF2 was off by a mean 0.29 eV (23% of their mean size), and by 56% in the changes between them, which missed our mark. The first figure is 25% in RPBE, 25% in BEEF-vdW and 30% in r²SCAN+rVV10. Those on a lattice site were off by 0.70 eV (50%) and 0.75 eV (79%), against measurements that we had marked beforehand as weak.", "In random samples, the differences between a case's states and tops moved by a mean 0.01 eV (1% of their mean size) and at most 0.10 eV, in 174 cases, with two more k-points each way in rev-vdW-DF2. Lone atoms' formation energies then moved by a mean 0.01 eV (1% of their mean size) and at most 0.14 eV, in 171 cases. The Bader charges' grid wasn't tested.", "Our DFT code, a second code with its own datasets, differed on the energies between states and tops by a mean 0.02 eV (1% of their mean size) and at most 0.14 eV, in 122 cases, and in r²SCAN+rVV10 by a mean 0.02 eV (1% of their mean size) and at most 0.15 eV, in 122 cases. It didn't repeat the formation energies.", "On lattice sites, a larger slab moved those differences in rev-vdW-DF2 by a mean 0.11 eV (13% of their mean size) and at most 0.53 eV, in 18 cases, and the formation energies by a mean 0.09 eV (5% of their mean size) and at most 0.59 eV, in 20 cases.", "Between the atoms, a larger slab moved those differences in rev-vdW-DF2 by a mean 0.08 eV (4% of their mean size) and at most 0.37 eV, in 9 cases, and the formation energies by a mean 0.05 eV (4% of their mean size) and at most 0.20 eV, in 9 cases.", "With three times the starts, on the same potential, 1 of 119 states and 1 of 15 tops were new or over 0.05 eV lower."], "sites": [{"site_under_the_outermost_atoms_Å": 0.0, "sublattice": "A", "the_guest_lies": "beside or over the vacancy, rather than in it", "formation_energy_eV": {"rev-vdW-DF2": 3.41, "RPBE": 3.79, "BEEF-vdW": 3.55, "r²SCAN+rVV10": 3.78, "range": "0.38 eV, 10% of their mean size", "signs": "agree"}, "energy_over_that_at_5.3_Å_eV": {"rev-vdW-DF2": -0.34, "RPBE": -0.31, "BEEF-vdW": -0.51, "r²SCAN+rVV10": -0.49, "range": "0.20 eV, 48% of their mean size", "signs": "agree"}, "in_rev-vdW-DF2": {"move_off_the_site_Å": 1.4, "height_over_the_clean_face's_outermost_atoms_Å": -0.85, "nearest_neighbours_Å": {"Al": [2.0, 2.07, 2.1, 2.45], "Ta": [2.07]}, "bader_charge_e": -2.44, "largest_move_of_a_film_atom_Å": 0.2, "it_and_its_neighbours_Å": "C 0.00 0.00 -0.85; Al 0.12 1.79 0.04; Ta -2.01 0.31 -1.27; Al 0.16 -1.15 -2.57; Al 2.08 0.27 -1.04; Al 0.18 1.65 -2.65"}}, {"site_under_the_outermost_atoms_Å": 1.1, "sublattice": "B", "the_guest_lies": "beside or over the vacancy, rather than in it", "formation_energy_eV": {"rev-vdW-DF2": 3.49, "RPBE": 3.92, "BEEF-vdW": 3.77, "r²SCAN+rVV10": 4.02, "range": "0.53 eV, 14% of their mean size", "signs": "agree"}, "energy_over_that_at_4.0_Å_eV": {"rev-vdW-DF2": 0.38, "RPBE": 0.46, "BEEF-vdW": 0.4, "r²SCAN+rVV10": 0.46, "range": "0.08 eV, 19% of their mean size", "signs": "agree"}, "in_rev-vdW-DF2": {"move_off_the_site_Å": 1.98, "height_over_the_clean_face's_outermost_atoms_Å": -2.5, "nearest_neighbours_Å": {"Al": [2.05, 2.12, 2.12], "Ta": [2.06, 2.06]}, "bader_charge_e": -2.36, "largest_move_of_a_film_atom_Å": 0.41, "it_and_its_neighbours_Å": "C 0.00 0.00 -2.50; Al 0.00 -1.44 -3.97; Ta 0.00 -1.53 -1.13; Ta 0.00 1.37 -4.04; Al -2.12 -0.01 -2.54; Al 2.12 -0.01 -2.54"}}, {"site_under_the_outermost_atoms_Å": 4.0, "sublattice": "B", "the_guest_lies": "beside or over the vacancy, rather than in it", "formation_energy_eV": {"rev-vdW-DF2": 3.1, "RPBE": 3.46, "BEEF-vdW": 3.37, "r²SCAN+rVV10": 3.55, "range": "0.45 eV, 13% of their mean size", "signs": "agree"}, "in_rev-vdW-DF2": {"move_off_the_site_Å": 1.83, "height_over_the_clean_face's_outermost_atoms_Å": -2.62, "nearest_neighbours_Å": {"Ta": [2.03, 2.06], "Al": [2.11, 2.11, 2.17]}, "bader_charge_e": -2.24, "largest_move_of_a_film_atom_Å": 0.22, "it_and_its_neighbours_Å": "C 0.00 0.00 -2.62; Ta 0.00 1.49 -4.00; Ta 0.00 -1.36 -1.07; Al 2.11 0.00 -2.66; Al -2.11 0.00 -2.66; Al 0.00 1.38 -0.94"}}, {"site_under_the_outermost_atoms_Å": 5.3, "sublattice": "A", "the_guest_lies": "beside or over the vacancy, rather than in it", "formation_energy_eV": {"rev-vdW-DF2": 3.75, "RPBE": 4.1, "BEEF-vdW": 4.06, "r²SCAN+rVV10": 4.27, "range": "0.52 eV, 13% of their mean size", "signs": "agree"}, "in_rev-vdW-DF2": {"move_off_the_site_Å": 2.21, "height_over_the_clean_face's_outermost_atoms_Å": -5.3, "nearest_neighbours_Å": {"Al": [1.96, 1.96, 2.13], "Ta": [2.05, 2.06]}, "bader_charge_e": -2.46, "largest_move_of_a_film_atom_Å": 0.2, "it_and_its_neighbours_Å": "C 0.00 0.00 -5.30; Al 0.21 -1.38 -3.92; Al 0.23 1.35 -6.71; Ta 0.02 1.44 -3.85; Ta 0.03 -1.48 -6.73; Al -2.13 -0.02 -5.33"}}], "run_times": ["rev-vdW-DF2 single points on a crystal at several volumes in VASP, 2 runs (1 to 4 atoms): 364 to 444 s each on 16 vCPUs (AMD EPYC).", "RPBE single points on a crystal at several volumes in VASP, 2 runs (1 to 4 atoms): 19 to 73 s each on 16 vCPUs (AMD EPYC).", "BEEF-vdW single points on a crystal at several volumes in VASP, 2 runs (1 to 4 atoms): 347 to 571 s each on 16 vCPUs (AMD EPYC).", "r²SCAN+rVV10 single points on a crystal at several volumes in VASP, 2 runs (1 to 4 atoms): 100 to 232 s each on 16 vCPUs (AMD EPYC).", "a search with the learned potential PET-MAD, 5 runs (54 atoms): 43 to 117 s each on 16 vCPUs (AMD EPYC, Intel Xeon).", "rev-vdW-DF2 relaxation of a slab in VASP, with the learned potential PET-MAD choosing the steps, 7 runs (54 atoms): 303 to 472 s each on 16 vCPUs (AMD EPYC, Intel Xeon).", "rev-vdW-DF2 single point on a slab in VASP, with Bader's charges by critic2, 5 runs (54 atoms): 318 to 369 s each on 16 vCPUs (AMD EPYC).", "RPBE, BEEF-vdW and r²SCAN+rVV10 single points on a slab in VASP, 5 runs (54 atoms): 1,260 to 1,682 s each on 16 vCPUs (AMD EPYC).", "rev-vdW-DF2 test for spin in VASP, 5 runs (54 atoms): 572 to 6,702 s each on 16 vCPUs (AMD EPYC, Intel Xeon).", "rev-vdW-DF2 relaxation of a molecule, and its single points in four functionals, in VASP, 2 runs (2 to 5 atoms): 132 to 153 s each on 16 vCPUs (AMD EPYC)."]}